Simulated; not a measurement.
{"formula": "ScMn6Sn6", "space_group": "P6/mmm", "property": "dilute substitutional solute", "of": {"solute": "Zn"}, "method": {"name": "r²SCAN supercell, relaxed in a fixed cell and corrected for its strain", "program": "dft", "known_error": "In pure non-magnetic metals, plain r²SCAN missed 22 measured heats of solution by 0.13 eV on average and up to 0.5, 32 changes of volume by 0.6 Å³ and up to 3.8, with transition metals' the worst, and 18 bindings with a vacancy by 0.07 eV and up to 0.2, and all three heats at saturation were 0.3 to 0.7 eV too high; no compound was checked; no magnet was checked in this functional."}, "notes": ["One atom of Zn took the place of one of Sn or Mn or Sc in an antiferromagnetic supercell of 52 atoms that repeats every 10.6 Å, and the atoms were relaxed in the fixed cell. Each of six unlike sites was calculated.", "An element's sites are numbered in the order in which the structure lists them.", "The values leave out spin–orbit coupling.", "The remaining notes are on the crystal's structure and ground state.", "r²SCAN can give a metal moments that are too large, or that the real one lacks, and can choose the wrong order.", "r²SCAN's large moments on Mn made several metals' volumes over 5% too large in our tests."], "caution": "Some of these results are doubtful; see the notes after them.", "structure": {"cell": {"a": 5.57, "c": 9.061}, "sites": [["Sc", "1a", 0, 0, 0], ["Mn", "6i", 0.5, 0, 0.2466], ["Sn", "2c", "1/3", "2/3", 0], ["Sn", "2d", "1/3", "2/3", 0.5], ["Sn", "2e", 0, 0, 0.3324]], "relaxed_in": "r²SCAN", "starting_structure": "a calculated one from the Materials Project"}, "values": {"replaces": "Sn", "site": ["Sn", "2c", "1/3", "2/3", 0], "heat_of_solution_from_its_element_eV": 0.21, "chemical_potential_of_the_replaced_atom_for_that_heat_from_its_element_eV": -0.03, "heat_of_solution_at_saturation_eV": 0.35, "change_of_volume_Å3_per_solute_atom": -4.7}, "ground_state": {"method": "r²SCAN", "program": "dft", "energy_above_hull_meV_per_atom": 3, "magnetic_order": "antiferromagnetic", "kind_of_order_is_decided_in_this_method": false}, "notes_on_the_results": {"notes": ["Its heat of solution on Sn1 is 0.21 eV, counted from hcp Zn (space group P6_3/mmc). That is for the growth of the host that favours the solute most, with a chemical potential, counted from the element at 0 K, of −0.03 eV for Sn, in equilibrium with solid ScSn₂ from the Materials Project and solid ScSn (structure by analogy). The heat would be 0.27 eV on Sn2, 0.39 eV on Mn, 0.40 eV on Mn, 0.59 eV on Sn3 and 0.87 eV on Sc, in the growth that favours each. So those differences needn't be site preferences. The Zn prefers the site of Sn1 to that of Mn by 0.20 eV where the host is grown poorest in Sn, and the site of Sn1 to that of Mn by 0.15 eV where it is poorest in Mn or Sc. At saturation the heat on Sn1 is 0.35 eV, with chemical potentials, counted from the elements at 0 K, of −0.14 eV for Zn and −0.03 eV for Sn, in equilibrium with solid Mn₃Sn₂ from the Materials Project, solid ScSn₂ from the Materials Project, solid MnZn from the Materials Project and solid ScSn (structure by analogy). That heat depends on how stable solid ScSn really is, for which only a predicted structure was used. The higher the heat at saturation, the less dissolves.", "With the Zn on Sn1, relaxing moves the nearest atoms: 6 Mn by 0.04 Å inwards on average; 3 Sc by 0.03 Å inwards on average; 3 Sn by 0.08 Å inwards. The Zn ends 0.06 Å off the site, and as nearest neighbours has 6 Mn at 2.69 to 2.75 Å, 3 Sc at 3.06 to 3.26 Å and 3 Sn at 3.08 to 3.24 Å. By the cell's stress and the host's bulk modulus, each atom of Zn would shrink the crystal by 4.7 Å³, or 25% of a mean atom's volume. The Zn has next to no moment.", "On Sn2 the Zn would change the volume by −3.6 Å³, and has 6 Mn at 2.75 to 2.81 Å and 3 Sn at 3.05 to 3.15 Å. On Mn it would change the volume by +3.2 Å³, and has 4 Mn at 2.75 Å and 6 Sn at 2.75 to 2.97 Å. On Mn it would change the volume by +3.0 Å³, and has 4 Mn at 2.73 to 2.80 Å and 6 Sn at 2.79 to 2.99 Å. On Sn3 it would change the volume by −1.8 Å³, and has 1 Sc at 2.77 Å, 6 Mn at 2.87 to 2.91 Å and 1 Sn at 2.97 Å. On Sc it would change the volume by +6.9 Å³, ends 0.74 Å off the site, and has 5 Sn at 2.71 to 3.13 Å and 3 Mn at 2.85 to 3.24 Å.", "No site between the atoms was calculated. Each cell was relaxed again after the Zn had been pushed 0.3 Å off its place, so that no symmetry could hold it. That lowered the cell's energy by 0.08 eV for the lone Zn on Sc, and the results above are for that form. A lower form may still have been missed. Zero-point motion and the entropy of vibrations are left out.", "The remaining notes are on the crystal's structure and ground state.", "The magnetic order is undecided, since the lowest states are too close to rank with confidence.", "In its magnetic order, a distortion strains the crystal by up to 0.7% and shifts atoms by up to 0.03 Å, which is averaged out in the structure that is given."]}, "run_times": {"this_property": ["Choice of a supercell: 3 s on 16 vCPUs (Intel Xeon).", "r²SCAN single point (26 atoms, 360 k-points, spin-polarised): 7 s on one H100 GPU.", "r²SCAN single point, 9 runs (spin-polarised): from 2.0 min (26 atoms, 360 k-points) to 19 min (52 atoms, 180 k-points) on 16 vCPUs, summing to 86 min.", "r²SCAN relaxation in a fixed cell, 19 runs (52 atoms, 3×3×3 k-mesh, spin-polarised): from 1.7 min (5 steps) to 6.0 min (10 steps) on 16 vCPUs, summing to 64 min.", "Together these used 40 vCPU-hours and 7 s of an H100.", "Its runs, timed or not, include those on the perfect crystal, but not any shared ones behind its elements' energies and its competing phases."]}}